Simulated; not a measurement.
{"formula": "BaAg2CuV2O8", "space_group": "P-1", "property": "magnetic ground state among collinear orders", "method": {"name": "r²SCAN+U (U = 3 eV on Cu and 1 eV on V)", "program": "dft", "known_error": "It can choose the wrong order, or give one to a crystal that really has none, and on three antiferromagnets of divalent Cu in our tests, r²SCAN with a U made the strongest coupling 1.3 to 1.9 times the measured one. Its competing phases and elements may have used one too. Put on one zero, their energies agreed within 0.13 meV per atom in nine of ten, but about one magnetic run in fifty ended in another state."}, "notes": ["The moments are spins alone, and a site's is that within a sphere whose radius is about 0.4 of its atom's shortest bond.", "A label such as Cu1 counts that element's sites, in the structure's order.", "In our tests on ten oxides and oxychlorides of divalent Cu, the gap in r²SCAN with a U missed measured ones by 0.4 eV on average, and was from 1.0 too narrow to 0.4 too wide.", "Where Cu is beyond divalent, the gap and the moments can be false: r²SCAN with a U gave both to LaCuO₃, whose films are paramagnetic metals (Wang et al., arXiv:2504.07369, 2025)."], "caution": "Some of these results are doubtful; see the notes after them.", "structure": {"cell": {"a": 5.41, "b": 5.609, "c": 14.266, "alpha": 94.96, "beta": 90.73, "gamma": 117.47}, "sites": [["Ag", "2i", 0.2938, 0.6049, 0.091], ["Ag", "2i", 0.335, 0.6788, 0.5911], ["Ba", "2i", 0.0493, 0.0648, 0.7518], ["Cu", "1a", 0, 0, 0], ["Cu", "1b", 0, 0, 0.5], ["V", "2i", 0.3332, 0.674, 0.3729], ["V", "2i", 0.3668, 0.7318, 0.8753], ["O", "2i", 0.0738, 0.7502, 0.4152], ["O", "2i", 0.1726, 0.4403, 0.9247], ["O", "2i", 0.255, 0.3508, 0.3912], ["O", "2i", 0.2782, 0.9817, 0.9162], ["O", "2i", 0.2751, 0.1621, 0.1056], ["O", "2i", 0.286, 0.6628, 0.7588], ["O", "2i", 0.3365, 0.0937, 0.5785], ["O", "2i", 0.3502, 0.7124, 0.2567]], "relaxed_in": "r²SCAN+U (U = 3 eV on Cu and 1 eV on V)", "starting_structure": "a calculated one from the Materials Project"}, "values": {"magnetic_order": "ferromagnetic", "kind_of_order_is_decided_in_this_method": false, "net_moment_μB_per_formula_unit": 1.0, "magnetisation_T": 0.061, "site_moments_μB": {"Cu1": 0.71, "Cu2": 0.73, "O1": 0.04, "O4": 0.05, "O5": 0.05, "O7": 0.05}, "list_of_orders": [{"order": "spins opposed in all of the Cu1–Cu1 pairs at 5.41 Å, all at 5.61 Å and all of the Cu1–Cu2 pairs at 7.13 Å", "energy_meV_per_magnetic_atom": -0.2}, {"order": "spins opposed in all of the Cu1–Cu1 pairs at 5.41 Å, all at 5.61 Å and half of the Cu1–Cu2 pairs at 7.13 Å", "energy_meV_per_magnetic_atom": -0.1}, {"order": "spins opposed in all of the Cu1–Cu1 pairs at 5.41 Å, all at 5.61 Å and none of the Cu1–Cu2 pairs at 7.13 Å", "energy_meV_per_magnetic_atom": -0.1}, {"order": "parallel spins", "energy_meV_per_magnetic_atom": 0}]}, "ground_state": {"method": "r²SCAN+U", "program": "dft", "energy_above_hull_meV_per_atom": 11}, "notes_on_the_results": {"notes": ["By their coarse meshes of k-points, the list's energies can be several meV off.", "The lowest orders that were compared lie within 1 meV per magnetic atom of each other, so in this method the crystal would order only below about 10 K, if at all, unless other pairs of spins couple more strongly.", "The magnetic order is undecided, since the lowest states are too close to rank with confidence. One of them has opposed spins and no net moment, and the values are for another.", "No state is clearly lower than this one, of those found from 14 collinear starts. The list's distances and energies, per Cu, are from rougher runs with fewer k-points, on the structure relaxed from parallel spins. With the full k-points, and relaxed only where that promised a gain, the best other state lies 0.2 meV per Cu lower. That is so slight that parallel spins are shown by convention. The gap depends on the order: in r²SCAN+U and on the same k-points, another state, with opposed spins and no net moment, has a gap that is 0.06 eV wider. The list leaves out further states, from −0.1 up.", "The electrons with a U may settle in several states, and this is the lowest that a search found in this cell."]}}